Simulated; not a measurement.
{"material": "amorphous SiO₂/largely crystalline HfO₂ with an oxide layer of 75% U and 25% Al", "family": "dipole layers between amorphous silica and largely crystalline hafnia", "design": {"dopant": "U", "codopant": "Al", "share": 25}, "added_cations_1e14_per_cm2": {"Al": 1.81, "U": 5.44}, "method": "Learned potentials made this structure. NEP89 quenched the two films, and PET-MAD relaxed them, and then, with every mass set to 25 u, melted the middle of the stack at 5000 K, held it at 3200 K for 4.5 ps, cooled it to 1400 K in 9 ps and then to 100 K, and relaxed it. r²SCAN at 500 eV (PAW, Γ point, dipole correction) then relaxed it for up to 12 steps, towards 0.12 eV/Å. Atoms tagged 0 stayed where the potentials put them, and those tagged 2 moved as one body. The undoped stacks' and crystalline oxides' values were calculated beforehand in the DFT code, with the same PAW files. A threshold shift is the vacuum step of a blank, which is the same stack with a layer of HfO₂, less this stack's.", "check_against_measurements": "This method missed its check: for six elements, differences between mean shifts were 0.32 V off, where 0.25 was allowed and predicting no change gives 0.44. That supports a large change's direction, and not its size. The other quantities are unchecked. Measured with Al alone, in other stacks: +40 mV for each 10¹⁴/cm² (Suarez-Segovia et al., IEEE Electron Device Letters), and +0.12 V for 0.56 nm of its oxide (Zheng et al., IEEE Transactions on Electron Devices, 2022). No measured shift was compared for U.", "limits": "There is no silicon channel, gate metal or fixed charge, and the layer was put at the interface by hand. The potentials have no explicit long-range electrostatics. PET-MAD's energies favour large dipoles more than r²SCAN's do, so it probably exaggerates differences between layers. The slab's free faces can set its gap. The melt's height is fixed by an assumed volume for each oxide, which the added thickness mostly repeats.", "note": "This is one small glass. Its step scatters from glass to glass by 0.6 to 1.2 V, depending on the layer, so only the mean of many is a prediction. A state's shares are as the DFT code divides it among the atoms, and another division would give other shares.", "zero_of_the_shifts": "The blank only adds HfO₂ to HfO₂, which should shift nothing, yet its vacuum step lies 0.26 ± 0.05 V from that of the stack with no layer, for an unknown cause. So the zero of these shifts is unsure by about that much, and those from the blank were mostly more negative than the measured ones. This layer's mean shift is negative from the blank and positive from the stack with no layer, so the calculation doesn't show which way it moves a threshold.", "threshold_shift_of_all_cells_V": {"mean": -0.113, "standard_error": 0.063, "cells": 118, "mean_from_the_stack_with_no_layer": 0.161}, "r2SCAN": {"vacuum_step_hafnia_less_silica_eV": -2.061, "slab_gap_eV": 1.218, "highest_filled_state_shares": {"O": 0.95, "Si": 0.0, "Hf": 0.04, "U": 0.0, "Al": 0.0}, "lowest_empty_state_shares": {"O": 0.12, "Si": 0.0, "Hf": 0.01, "U": 0.88, "Al": 0.0}, "threshold_shift_V": 0.417, "largest_force_left_eV_per_angstrom": 0.085, "dopants": {"Al": {"effective_coordination_number": 4.77, "oxygen_bond_angstrom": 1.806, "share_of_its_oxygens_on_Si": 0.4, "share_of_its_oxygens_on_Hf": 0.6}, "U": {"effective_coordination_number": 3.99, "oxygen_bond_angstrom": 1.996, "share_of_its_oxygens_on_Si": 0.04, "share_of_its_oxygens_on_Hf": 0.89}}, "Si_O_Si_bridges": 44, "oxygens_on_one_Si": 8, "O_O_bonds": 0}, "structure_from_the_learned_potentials": {"cell_angstrom": [10.5, 10.5, 30.0], "elements": "O Si Si O O Si Si O O Si O O Si O O O O O Si O O O O O O O O O Si O O Si O O O Si Si O O O Si O O O Si O O Si O O Si Si Si O Si O O O O Si O O Si Si Si O Si Si O O O O O O Hf O Hf Hf O O O O Hf Hf O Hf O O O O O O Hf Hf O O Hf Hf O O Hf O O Hf Hf O O O O Hf Hf O O Hf O O Hf O O O O O Hf O O Hf O Hf O Hf O O O O Hf O O O Hf O O O O Hf O O O U O O O O Al U O O O O O O O U O O O O U O Al O U U O", "tags": "01110100000101101000111101010101000000001111011110100011100101011101100111221122212122111222121122112212222111121121112212121211122222121122112111111111111111111111111111111", "positions_angstrom": [[0.079, 10.281, 7.638], [8.908, 3.757, 11.364], [0.229, 6.458, 11.549], [1.464, 3.409, 9.715], [1.404, 2.57, 7.435], [6.889, 3.042, 9.146], [5.028, 10.358, 7.003], [2.867, 2.865, 5.324], [10.083, 4.404, 7.658], [9.795, 4.608, 6.047], [2.537, 8.238, 8.407], [8.329, 3.457, 9.829], [1.362, 2.436, 5.813], [5.115, 3.058, 13.661], [3.596, 1.377, 9.635], [9.0, 10.304, 5.479], [9.604, 7.667, 11.593], [5.268, 10.115, 8.582], [1.043, 3.939, 8.234], [8.203, 4.44, 5.696], [8.766, 9.397, 9.672], [5.261, 5.271, 11.937], [6.301, 1.641, 9.773], [0.734, 9.01, 10.024], [4.459, 1.349, 6.699], [8.115, 9.674, 16.146], [0.972, 0.906, 5.423], [5.034, 10.235, 11.238], [0.024, 10.211, 6.001], [1.31, 6.842, 12.725], [4.045, 9.175, 6.47], [4.643, 4.603, 10.648], [6.815, 3.069, 7.479], [0.403, 8.743, 5.48], [2.076, 5.134, 7.84], [9.358, 0.05, 8.691], [3.682, 5.298, 8.062], [0.218, 3.483, 5.286], [10.279, 6.094, 5.597], [7.656, 1.917, 5.36], [4.652, 9.616, 12.712], [0.791, 8.961, 17.07], [9.89, 5.077, 11.539], [1.645, 1.449, 11.348], [0.621, 7.326, 6.22], [3.829, 5.57, 9.643], [7.676, 3.796, 12.345], [5.032, 0.607, 9.86], [5.683, 8.524, 13.36], [2.228, 7.192, 6.009], [9.85, 9.085, 10.886], [4.264, 2.882, 6.17], [7.805, 0.562, 6.224], [8.265, 0.832, 7.77], [0.034, 1.257, 11.212], [3.638, 3.405, 11.127], [5.841, 4.135, 9.665], [6.435, 10.212, 6.22], [4.238, 3.925, 7.428], [2.562, 7.586, 13.485], [4.31, 6.599, 7.308], [1.033, 6.509, 10.118], [3.308, 7.849, 7.018], [2.582, 2.404, 10.426], [1.154, 7.762, 9.082], [10.036, 1.151, 9.672], [7.058, 3.302, 5.908], [5.139, 1.687, 14.538], [6.663, 1.365, 15.055], [5.545, 3.432, 5.291], [0.199, 7.421, 7.804], [10.034, 10.345, 11.892], [10.129, 1.192, 16.42], [2.077, 4.12, 13.589], [4.146, 3.812, 23.188], [0.264, 3.815, 24.662], [10.496, 5.58, 20.648], [5.524, 7.092, 14.73], [5.561, 5.567, 22.705], [3.031, 5.562, 22.9], [2.705, 0.311, 24.711], [4.072, 9.262, 18.842], [6.809, 2.061, 24.288], [5.241, 3.464, 18.891], [8.283, 5.562, 22.9], [6.81, 9.06, 24.289], [6.874, 9.212, 19.684], [0.442, 1.787, 20.261], [9.265, 7.217, 20.993], [7.955, 7.31, 24.712], [5.514, 3.815, 24.66], [5.558, 2.065, 22.703], [3.011, 8.846, 16.7], [1.56, 9.059, 24.29], [0.442, 9.152, 19.619], [1.583, 4.397, 20.009], [1.56, 5.561, 24.291], [4.147, 7.312, 23.19], [6.331, 0.12, 17.58], [0.309, 6.296, 18.757], [1.56, 2.061, 24.288], [0.264, 0.315, 24.662], [3.454, 3.767, 17.731], [9.397, 3.812, 23.188], [9.396, 7.313, 23.189], [0.263, 7.316, 24.664], [0.309, 2.066, 22.705], [2.171, 0.209, 19.56], [9.239, 2.88, 18.333], [2.483, 5.398, 18.446], [7.492, 4.807, 16.112], [3.032, 9.061, 22.9], [1.41, 5.193, 16.667], [8.716, 2.106, 20.067], [7.955, 0.31, 24.711], [8.742, 8.045, 18.184], [10.484, 3.316, 16.756], [6.681, 1.932, 19.715], [2.705, 7.309, 24.713], [3.032, 2.064, 22.899], [3.871, 3.185, 20.795], [8.282, 9.062, 22.9], [6.852, 8.546, 17.453], [2.706, 3.811, 24.714], [1.789, 7.123, 20.785], [9.396, 0.313, 23.187], [6.723, 4.639, 20.1], [8.919, 9.08, 20.036], [6.185, 6.939, 18.625], [4.145, 0.312, 23.188], [5.513, 0.316, 24.661], [0.311, 5.566, 22.706], [8.282, 2.063, 22.898], [5.513, 7.315, 24.664], [0.614, 0.228, 18.044], [0.31, 9.065, 22.704], [6.409, 3.758, 17.342], [9.826, 2.522, 11.864], [6.81, 5.561, 24.29], [5.56, 9.065, 22.706], [2.26, 8.154, 14.985], [9.051, 0.311, 18.589], [7.956, 3.811, 24.713], [5.422, 0.226, 19.557], [1.44, 2.225, 18.11], [2.533, 0.252, 16.899], [4.211, 2.144, 15.764], [10.335, 7.054, 16.946], [9.938, 7.327, 15.223], [4.324, 5.3, 19.451], [4.084, 0.248, 21.079], [3.213, 8.815, 12.61], [6.195, 4.27, 12.995], [3.105, 4.388, 15.012], [2.641, 7.382, 18.091], [7.082, 6.906, 16.154], [4.378, 5.388, 15.974], [6.573, 5.302, 14.358], [9.308, 5.188, 16.885], [3.708, 6.463, 13.837], [8.652, 3.121, 15.708], [8.013, 1.061, 16.605], [4.562, 0.393, 13.732], [8.971, 0.324, 21.094], [4.964, 8.395, 16.224], [4.418, 7.516, 21.012], [2.252, 2.237, 20.35], [9.392, 3.925, 21.001], [2.995, 2.01, 17.073], [1.789, 2.856, 15.774], [5.91, 6.331, 20.425], [2.518, 8.768, 20.16], [4.206, 1.671, 18.637]]}, "structure_after_r2SCAN": {"cell_angstrom": [10.5, 10.5, 30.0], "elements": "O Si Si O O Si Si O O Si O O Si O O O O O Si O O O O O O O O O Si O O Si O O O Si Si O O O Si O O O Si O O Si O O Si Si Si O Si O O O O Si O O Si Si Si O Si Si O O O O O O Hf O Hf Hf O O O O Hf Hf O Hf O O O O O O Hf Hf O O Hf Hf O O Hf O O Hf Hf O O O O Hf Hf O O Hf O O Hf O O O O O Hf O O Hf O Hf O Hf O O O O Hf O O O Hf O O O O Hf O O O U O O O O Al U O O O O O O O U O O O O U O Al O U U O", "tags": "01110100000101101000111101010101000000001111011110100011100101011101100111221122212122111222121122112212222111121121112212121211122222121122112111111111111111111111111111111", "positions_angstrom": [[0.079, 10.281, 7.638], [8.809, 3.718, 11.384], [0.101, 6.431, 11.478], [1.418, 3.417, 9.728], [1.404, 2.57, 7.435], [6.838, 3.051, 9.135], [5.028, 10.358, 7.003], [2.867, 2.865, 5.324], [10.083, 4.404, 7.658], [9.795, 4.608, 6.047], [2.537, 8.238, 8.407], [8.27, 3.418, 9.852], [1.362, 2.436, 5.813], [4.901, 3.177, 13.638], [3.505, 1.369, 9.598], [9.0, 10.304, 5.479], [9.486, 7.638, 11.509], [5.268, 10.115, 8.582], [1.043, 3.939, 8.234], [8.203, 4.44, 5.696], [8.743, 9.401, 9.653], [5.164, 5.33, 11.919], [6.21, 1.673, 9.768], [0.717, 8.976, 10.042], [4.459, 1.349, 6.699], [7.724, 9.813, 16.125], [0.972, 0.906, 5.423], [4.926, 10.29, 11.22], [0.024, 10.211, 6.001], [1.126, 6.858, 12.696], [4.045, 9.175, 6.47], [4.598, 4.619, 10.622], [6.815, 3.069, 7.479], [0.403, 8.743, 5.48], [2.076, 5.134, 7.84], [9.358, 0.05, 8.691], [3.682, 5.298, 8.062], [0.218, 3.483, 5.286], [10.279, 6.094, 5.597], [7.656, 1.917, 5.36], [4.412, 9.713, 12.648], [0.446, 9.081, 16.891], [9.786, 5.043, 11.534], [1.596, 1.486, 11.387], [0.621, 7.326, 6.22], [3.786, 5.592, 9.639], [7.57, 3.799, 12.375], [4.956, 0.631, 9.818], [5.424, 8.656, 13.386], [2.228, 7.192, 6.009], [9.811, 9.071, 10.862], [4.264, 2.882, 6.17], [7.805, 0.562, 6.224], [8.265, 0.832, 7.77], [-0.012, 1.244, 11.238], [3.622, 3.394, 11.097], [5.826, 4.178, 9.668], [6.435, 10.212, 6.22], [4.238, 3.925, 7.428], [2.338, 7.681, 13.387], [4.31, 6.599, 7.308], [0.975, 6.476, 10.099], [3.308, 7.849, 7.018], [2.529, 2.407, 10.418], [1.15, 7.748, 9.076], [10.029, 1.145, 9.689], [7.058, 3.302, 5.908], [4.78, 1.783, 14.454], [6.27, 1.371, 14.996], [5.545, 3.432, 5.291], [0.199, 7.421, 7.804], [10.013, 10.31, 11.894], [9.729, 1.285, 16.303], [1.881, 4.186, 13.456], [3.582, 3.956, 23.092], [-0.3, 3.959, 24.566], [10.039, 5.676, 20.555], [5.264, 7.173, 14.671], [4.997, 5.711, 22.609], [2.468, 5.706, 22.804], [2.142, 0.454, 24.614], [3.7, 9.364, 18.782], [6.245, 2.205, 24.192], [4.84, 3.582, 18.871], [7.719, 5.706, 22.804], [6.246, 9.204, 24.192], [6.46, 9.27, 19.621], [0.081, 1.932, 20.214], [8.768, 7.312, 20.882], [7.391, 7.454, 24.616], [4.951, 3.959, 24.564], [4.995, 2.209, 22.606], [2.67, 8.967, 16.593], [0.997, 9.203, 24.193], [0.026, 9.167, 19.446], [1.148, 4.471, 19.938], [0.996, 5.705, 24.194], [3.583, 7.456, 23.093], [5.922, 0.221, 17.566], [-0.103, 6.31, 18.648], [0.996, 2.205, 24.192], [-0.3, 0.458, 24.565], [3.051, 3.858, 17.743], [8.834, 3.956, 23.092], [8.832, 7.457, 23.092], [-0.3, 7.46, 24.568], [-0.254, 2.21, 22.608], [1.72, 0.275, 19.422], [8.89, 3.007, 18.243], [2.06, 5.51, 18.389], [7.107, 4.929, 16.124], [2.469, 9.205, 22.804], [1.158, 5.398, 16.548], [8.339, 2.223, 19.98], [7.392, 0.454, 24.614], [8.37, 8.171, 18.094], [10.107, 3.369, 16.638], [6.287, 2.042, 19.658], [2.141, 7.452, 24.616], [2.468, 2.207, 22.803], [3.456, 3.365, 20.72], [7.718, 9.206, 22.804], [6.457, 8.658, 17.427], [2.142, 3.955, 24.617], [1.336, 7.214, 20.693], [8.832, 0.456, 23.091], [6.219, 4.734, 20.153], [8.52, 9.182, 19.956], [5.898, 6.98, 18.601], [3.581, 0.456, 23.091], [4.95, 0.46, 24.565], [-0.253, 5.71, 22.609], [7.718, 2.207, 22.802], [4.95, 7.459, 24.567], [0.201, 0.302, 17.886], [-0.253, 9.209, 22.608], [6.049, 3.845, 17.361], [9.713, 2.476, 11.904], [6.247, 5.705, 24.193], [4.997, 9.209, 22.609], [2.004, 8.286, 14.863], [8.683, 0.443, 18.524], [7.392, 3.955, 24.616], [5.024, 0.352, 19.533], [1.03, 2.293, 17.992], [2.197, 0.364, 16.784], [3.859, 2.275, 15.686], [9.975, 7.168, 16.847], [9.583, 7.488, 15.141], [3.936, 5.499, 19.362], [3.594, 0.458, 20.977], [3.002, 8.874, 12.493], [6.074, 4.319, 12.966], [2.844, 4.493, 14.901], [2.197, 7.539, 18.051], [6.768, 7.0, 16.156], [4.14, 5.418, 15.907], [6.358, 5.397, 14.323], [9.023, 5.248, 16.62], [3.48, 6.561, 13.79], [8.167, 3.138, 15.681], [7.596, 1.199, 16.541], [4.191, 0.508, 13.64], [8.534, 0.44, 20.99], [4.625, 8.437, 16.195], [3.92, 7.631, 20.913], [1.895, 2.332, 20.223], [8.908, 4.053, 20.893], [2.599, 2.13, 16.965], [1.433, 3.008, 15.695], [5.479, 6.475, 20.396], [2.084, 8.828, 20.005], [3.789, 1.77, 18.616]]}, "run_times": ["melt and quench of 2 cells with the learned potential PET-MAD, 64 runs (173 atoms): 2,999 to 6,741 s each on 4 vCPUs (AMD EPYC, Intel Xeon).", "r²SCAN relaxation, 126 runs (173 atoms): 633 to 6,068 s each on 16 vCPUs (AMD EPYC, Intel Xeon).", "HSE06 single point, 4 runs (173 atoms): 687 to 966 s each on 16 vCPUs (AMD EPYC, Intel Xeon)."]}